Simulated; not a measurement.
{"formula": "AgScS2", "space_group": "R-3m", "property": "effective masses", "method": {"name": "r²SCAN without spin–orbit coupling or phonons, as the bare bands' conductivity masses, averaged over each edge's carriers at 300 K", "program": "The DFT code and BoltzTraP2 26.3.1", "known_error": "In our tests against HSE06 with spin–orbit coupling, r²SCAN's mean masses were 8% off for the electrons of 12 semiconductors and 13% off for the holes of nine, which were mostly too light."}, "notes": ["A carrier's mass is the harmonic mean over directions.", "The distance to the next band is the least at one k-point, among the states within 0.1 eV of the edge.", "Spin–orbit coupling splits a degenerate valence top, and can make the holes' density-of-states mass lighter.", "Coordinates of k are in the reciprocal axes of the conventional cell.", "The remaining notes are on the crystal's structure and ground state.", "r²SCAN puts Cu's and Ag's filled d levels too high, so such a compound's gap is typically 0.6 to 1.1 eV too narrow, and can close."], "caution": "The crystal's structure or ground state is in some doubt; see the notes after the results.", "values": {"electron_mass_mₑ": 0.52, "electron_masses_by_direction_mₑ": {"in the ab plane": 0.96, "along c": 0.27}, "electron_density_of_states_mass_mₑ": 1.1, "effective_density_of_conduction_states_at_300_K_per_cm3": 2.8e+19, "conduction_bottom_at": "Γ", "distance_to_the_next_conduction_band_eV": 0.76, "hole_mass_mₑ": 0.59, "hole_masses_by_direction_mₑ": {"in the ab plane": 0.54, "along c": 0.72}, "hole_density_of_states_mass_mₑ": 0.93, "effective_density_of_valence_states_at_300_K_per_cm3": 2.2e+19, "valence_top_at": "zone-boundary point k = (0, 0, 1.5)", "distance_to_the_next_valence_band_eV": 0.0}, "structure": {"cell": {"a": 3.775, "c": 22.363}, "sites": [["Ag", "3a", 0, 0, 0], ["Sc", "3b", 0, 0, 0.5], ["S", "6c", 0, 0, 0.105]], "relaxed_in": "r²SCAN", "starting_structure": "a calculated one from the Alexandria database"}, "ground_state": {"method": "r²SCAN", "program": "dft", "energy_above_hull_meV_per_atom": 21, "magnetic_order": "none"}, "notes_on_the_results": {"notes": ["Two bands meet at the valence top, to within 5 meV.", "The remaining notes are on the crystal's structure and ground state.", "The crystal lies 21 meV per atom above another structure of this formula, one from Alexandria in space group C2."]}, "run_times": {"this_property": ["r²SCAN single point with band energies, 6 runs (4 atoms, 100 k-points): from 6 s (bands at 76 k-points) to 14 s (bands at 320 k-points) on 4 vCPUs (AMD EPYC), summing to 57 s.", "BoltzTraP2, band interpolation and Boltzmann transport (4 atoms, 3 bands, 660 irreducible k-points): 43 s on 4 vCPUs (AMD EPYC).", "Together these used 6.7 vCPU-minutes."]}}